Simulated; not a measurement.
{"formula": "SrAg2SnS4", "space_group": "I222", "property": "Bader charges", "method": {"name": "r²SCAN, with Bader's analysis of the density", "program": "our DFT code", "known_error": "In our tests on over 100 crystals, our DFT code's and VASP's mean charges of an element differed by 0.01 e in the median, and by about 0.3 e at most, in perchlorates, where our DFT code's match a calculation with all the electrons."}, "notes": ["A Bader charge is not an oxidation state: in a salt it's usually smaller, and in an alloy it also counts how the atoms share the space.", "Our own script averages the atoms' charges, and gives any maximum of the density on a bond between two like atoms of a non-metal or metalloid to those atoms.", "The values leave out spin–orbit coupling.", "The remaining notes are on the crystal's structure and ground state.", "r²SCAN puts Cu's and Ag's filled d levels too high, so such a compound's gap is typically 0.6 to 1.1 eV too narrow, and can close."], "values": {"mean_charges_e": {"Ag": 0.38, "Sr": 1.61, "Sn": 1.59, "S": -0.99}, "mean_basin_volumes_Å3": {"Ag": 21.3, "Sr": 20.2, "Sn": 17.1, "S": 28.1}}, "structure": {"cell": {"a": 6.9, "b": 7.125, "c": 7.824}, "sites": [["Ag", "4i", 0, 0, 0.3083], ["Sr", "2b", 0.5, 0, 0], ["Sn", "2d", 0, 0.5, 0], ["S", "8k", 0.202, 0.306, 0.8227]], "relaxed_in": "r²SCAN", "starting_structure": "a calculated one, made by putting other elements into a structure from the Materials Project or the Crystallography Open Database and relaxing it with the learned potential PET-OMat"}, "ground_state": {"method": "r²SCAN", "program": "our DFT code", "energy_above_hull_meV_per_atom": 0, "magnetic_order": "none"}, "run_times": {"this_property": ["Our DFT code, r²SCAN single point with Bader charges (8 atoms, 192 k-points): 15 s on 4 vCPUs (AMD EPYC)."]}}